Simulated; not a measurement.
{"formula": "Mg2PtNpO8", "space_group": "Cmmm", "property": "plasma frequency and Fermi velocity", "method": {"name": "r²SCAN", "program": "The DFT code and BoltzTraP2 26.3.1", "known_error": "In our tests on 28 metals, its plasma frequencies missed the measured ones by 13% in the median and were mostly too high, most of all in the magnets Fe and FeSn, at 1.7 and 2.6 times the measured."}, "notes": ["BoltzTraP2 interpolated the bands from 341 irreducible k-points. The sums over the Fermi surface are at 300 K, without spin–orbit coupling. The plasma frequency is Drude's, unscreened. All electrons are taken to have one mean free path λ, which isn't calculated. Correlations that make electrons heavier are left out.", "In reality an actinide's 5f bands are much changed by spin–orbit coupling and by correlation, which are left out, so these figures are only a rough guide wherever those bands reach the Fermi level.", "These are the figures of the magnetic order that is given, and can change much with that order.", "The remaining notes are on the crystal's structure and ground state.", "A partly filled 5f shell has several states in r²SCAN, and a calculation can end in one that is up to 0.1 eV per atom above the lowest, with another gap and another ranking of the magnetic orders.", "The ground state's moments on neptunium are the spins alone, without the orbital moments that spin–orbit coupling brings. The real moments on neptunium, and their order, may be quite different, or they may vanish.", "r²SCAN puts the filled 5f levels of neptunium too high and the empty ones too low, which can close a gap.", "Without a U, r²SCAN can turn an insulating oxide or halide with moments into a metal.", "The magnetic orders were compared without spin–orbit coupling, which is strong on Pt, and can change which is lowest.", "r²SCAN can give a metal moments that are too large, or that the real one lacks, and can choose the wrong order."], "caution": "Some of these results are doubtful; see the notes after them.", "values": {"plasma_frequency_eV": 0.28, "rms_fermi_velocity_1e5_m_per_s": 0.48, "resistivity_times_mean_free_path_1e-16_ohm_m2": 359, "lowest_plasma_frequency_eV": 0.13, "highest_plasma_frequency_eV": 0.4, "resistivity_times_mean_free_path_along_best_axis_1e-16_ohm_m2": 221, "resistivity_times_mean_free_path_along_worst_axis_1e-16_ohm_m2": 909}, "structure": {"cell": {"a": 6.507, "b": 6.777, "c": 6.33}, "sites": [["Mg", "4k", 0, 0, 0.2415], ["Pt", "2b", 0.5, 0, 0], ["Np", "2c", 0.5, 0, 0.5], ["O", "4g", 0.2118, 0, 0], ["O", "4h", 0.2027, 0, 0.5], ["O", "8n", 0, 0.3042, 0.2355]], "relaxed_in": "r²SCAN", "starting_structure": "a calculated one from the Alexandria database"}, "ground_state": {"method": "r²SCAN", "program": "dft", "energy_above_hull_meV_per_atom": 93, "magnetic_order": "antiferromagnetic"}, "notes_on_the_results": {"notes": ["The plasma frequency is 0.40 eV along a, 0.25 along c and 0.13 along b, with a root mean square of 0.28. On their own k-mesh, these sums have 0.15 states per eV and atom at the Fermi level.", "The resistivity times λ is 221 × 10⁻¹⁶ Ω m² along a, 368 along c and 909 along b, with a harmonic mean of 359.", "A plasma frequency under 0.2 eV may be mostly the k-mesh's noise.", "In this method it has few carriers, whose number rests on a slight overlap of the bands, so these figures are only rough.", "The remaining notes are on the crystal's structure and ground state.", "Spin–orbit coupling takes the ground state's density of states at the Fermi level from 0.25 to 0.39 per eV per atom."]}, "run_times": {"this_property": ["r²SCAN single point with band energies, 5 runs (24 atoms, 384 k-points, spin-polarised): from 55 s (bands at 320 k-points) to 3.3 min (bands at 341 k-points) on 16 vCPUs, summing to 10 min.", "BoltzTraP2, band interpolation and Boltzmann transport, 3 runs (24 atoms, 12 bands): from 3 s (341 irreducible k-points) to 4 s (144 irreducible k-points) on 4 vCPUs (AMD EPYC), summing to 11 s.", "Together these used 2.7 vCPU-hours."]}}